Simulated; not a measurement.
{"formula": "Ba4TeSeI2", "space_group": "P2/m", "property": "relaxed structure and formation energy", "method": {"name": "r²SCAN+rVV10", "program": "dft"}, "notes": ["A learned potential took the relaxation's first steps, and DFT finished it. No distortion of lower symmetry was looked for, except any that an order of spins or orbitals brings, so the crystal may be unstable against one.", "The values with spin–orbit coupling rest on a further run, with no atom moved. All the others leave it out.", "The hull is built from a list of measured and predicted phases of these elements, in the same method. Most of those were relaxed by a learned potential and then loosely by DFT, which in a few left the potential's cell as it was.", "The states at the Fermi level are averaged over about 0.1 eV.", "A label such as Ba1 counts that element's sites, in the structure's order.", "Our list of phases has no other structure of this formula, so none was compared."], "values": {"formation_energy_eV_per_atom": -1.941, "energy_above_hull_meV_per_atom": 6, "cohesive_energy_eV_per_atom": 4.07, "band_gap_eV": 0.0, "states_at_fermi_level_per_eV_per_atom": 0.46, "unenhanced_sommerfeld_coefficient_mJ_per_K2_per_mol_of_atoms": 1.09, "density_g_per_cm3": 5.18, "volume_Å3_per_atom": 40.48, "magnetic_order": "none", "formation_energy_with_spin_orbit_eV_per_atom": -1.933, "band_gap_with_spin_orbit_eV": 0.0, "states_at_fermi_level_with_spin_orbit_per_eV_per_atom": 0.46, "dimensions_of_bonding": 3, "is_polar": false, "nearest_neighbours_Å": {"Ba–Se": 3.26, "Ba–Te": 3.38, "Ba–I": 3.5}, "neighbours": {"Ba1": "2 Se at 3.27 Å, 1 Te at 3.38 Å and 3 I (1 at 3.50 and 2 at 3.61 Å) [BaSe₂TeI₃ octahedron, angles 84 to 95°]", "Ba2": "1 Se at 3.26 Å, 2 Te at 3.38 Å and 3 I (2 at 3.50 and 1 at 3.61 Å) [BaSeTe₂I₃ octahedron, angles 86 to 94°]", "Te": "6 Ba at 3.38 Å", "Se": "6 Ba (2 at 3.26 and 4 at 3.27 Å)", "I1": "6 Ba at 3.61 Å", "I2": "6 Ba at 3.50 Å"}, "lowest_mixture_of_other_formulas": [{"formula": "Ba2SeI", "space_group": "R-3m", "share_of_atoms": 0.5, "formation_energy_eV_per_atom": -2.019, "structure_is_from": "Alexandria"}, {"formula": "Ba2TeI", "space_group": "R-3m", "share_of_atoms": 0.5, "formation_energy_eV_per_atom": -1.876, "structure_is_from": "Alexandria"}], "energy_above_that_mixture_meV_per_atom": 6}, "structure": {"cell": {"a": 8.386, "b": 4.833, "c": 8.462, "beta": 109.23}, "sites": [["Ba", "2m", 0.2704, 0, 0.7788], ["Ba", "2n", 0.2543, 0.5, 0.2289], ["Te", "1a", 0, 0, 0], ["Se", "1e", 0.5, 0.5, 0], ["I", "1f", 0, 0.5, 0.5], ["I", "1g", 0.5, 0, 0.5]], "relaxed_in": "r²SCAN+rVV10", "before_relaxation": {"source": "a calculated one from the Alexandria database", "space_group": "P2/m", "cell": {"a": 8.475, "b": 4.879, "c": 8.648, "beta": 108.92}, "sites": [["Ba", "2m", 0.2728, 0, 0.784], ["Ba", "2n", 0.2535, 0.5, 0.224], ["Te", "1a", 0, 0, 0], ["Se", "1e", 0.5, 0.5, 0], ["I", "1f", 0, 0.5, 0.5], ["I", "1g", 0.5, 0, 0.5]]}}, "notes_on_the_results": {"notes": ["Through its 1 Te, 2 Se and 3 I, Ba1 shares edges with 12 Ba, and corners with 6 Ba (Ba–Se/Te/I–Ba 180°). Through its 2 Te, 1 Se and 3 I, Ba2 shares edges with 12 Ba, and corners with 6 Ba (Ba–Se/Te/I–Ba 180°).", "The formation energy is relative to bcc Ba, trigonal Te, trigonal Se and solid I₂.", "The relaxed crystal is itself among the listed phases, one from Alexandria.", "No moments survive from a start with parallel spins."], "on_the_method": {"known_error": "On compounds with a large volume per atom in our tests, it missed measured formation enthalpies by 0.06 eV per atom and volumes by 1.7% on average. Its competing phases and elements may have used any of our builds. Put on one zero, their energies agreed within 0.13 meV per atom in nine of ten, but about one magnetic run in fifty ended in another state."}}, "run_times": {"relaxation_and_ground_state": ["The learned potential PET-MAD, first guess at the structure, which DFT may not use (8 atoms): 16 s on 4 vCPUs (AMD EPYC).", "r²SCAN+rVV10 single point, 2 runs (8 atoms): 11 s (120 k-points, light settings) and 14 s (32 k-points, spin-polarised) on 4 vCPUs (AMD EPYC).", "r²SCAN+rVV10 single point (8 atoms, 120 k-points, spin-polarised, light settings): 9 s on 16 vCPUs (AMD EPYC).", "r²SCAN+rVV10 relaxation, 2 runs (8 atoms): 15 s (120 k-points, 6 steps) and 28 s (250 k-points, 5 steps) on 16 vCPUs (AMD EPYC).", "r²SCAN+rVV10 single point with band energies (8 atoms, 128 k-points, bands at 236 k-points): 12 s on 16 vCPUs (AMD EPYC).", "r²SCAN+rVV10 single point with density of states (8 atoms, 54 k-points, 432-point k-mesh for the density of states): 8 s on 16 vCPUs (AMD EPYC).", "r²SCAN+rVV10+SOC single point with density of states (8 atoms, 54 k-points, 432-point k-mesh for the density of states): 32 s on 16 vCPUs (AMD EPYC).", "Together these used 30 vCPU-minutes."]}}